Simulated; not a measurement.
{"formula": "Mg6Sn2Ge", "space_group": "P-3m1", "property": "elastic stiffness", "method": {"name": "r²SCAN, from the stresses under strains of about 1% with the atoms relaxed, at 0 K", "program": "dft", "known_error": "In our tests of r²SCAN on semiconductors and insulators without moments, the bulk modulus was typically 6% from the measured one (167 crystals), and the shear modulus 4%, mostly too high (57). The strained cells have tetrahedra with Blöchl's correction."}, "notes": ["The constants are the independent ones, in Voigt's notation, with x along a and y in the plane of a and b.", "The first three moduli are a polycrystal's, as Hill's means of Reuss's and Voigt's bounds, and they give the sound speeds and the Debye temperature. The hydrostatic bulk modulus is a single crystal's, in the limit of zero pressure. The minimum conductivity is Cahill's estimate of what vibrations alone would carry in the same solid fully disordered, at high temperature, and isn't the crystal's.", "An elastically stable crystal can still have unstable vibrations.", "The values leave out spin–orbit coupling.", "The remaining notes are on the crystal's structure and ground state.", "With spin–orbit coupling a gap in r²SCAN is usually too narrow, so it needn't be nearer the real one than the gap without."], "caution": "The crystal's structure or ground state is in some doubt; see the notes after the results.", "values": {"bulk_modulus_GPa": 48.7, "shear_modulus_GPa": 39.3, "young_modulus_GPa": 92.9, "poisson_ratio": 0.18, "elastically_stable": true, "elastic_constants_GPa": {"C11": 101, "C12": 23.7, "C13": 20.8, "C33": 106, "C44": 38.9, "C14": -2.5}, "density_g_per_cm3": 3.46, "hydrostatic_bulk_modulus_GPa": 48.7, "bulk_modulus_bounds_GPa": [48.7, 48.7], "shear_modulus_bounds_GPa": [39.2, 39.4], "universal_anisotropy_index": 0.03, "bulk_over_shear_modulus": 1.24, "young_moduli_along_x_y_z_GPa": [92.4, 92.4, 99.3], "linear_compressibilities_along_x_y_z_per_TPa": [6.92, 6.92, 6.7], "longitudinal_sound_speed_km_per_s": 5.41, "transverse_sound_speed_km_per_s": 3.37, "mean_sound_speed_km_per_s": 3.72, "debye_temperature_K": 382, "minimum_lattice_thermal_conductivity_W_per_m_K": 0.81}, "structure": {"cell": {"a": 4.695, "c": 11.47}, "sites": [["Mg", "2c", 0, 0, 0.24], ["Mg", "2d", "1/3", "2/3", 0.076], ["Mg", "2d", "1/3", "2/3", 0.5848], ["Sn", "2d", "1/3", "2/3", 0.3293], ["Ge", "1a", 0, 0, 0]], "relaxed_in": "r²SCAN", "starting_structure": "a calculated one from the Materials Project"}, "ground_state": {"method": "r²SCAN", "program": "dft", "energy_above_hull_meV_per_atom": 14, "magnetic_order": "none"}, "notes_on_the_results": {"notes": ["The remaining notes are on the crystal's structure and ground state.", "In r²SCAN, a gap as narrow as this crystal's is often half the real one, or less."]}, "run_times": {"this_property": ["r²SCAN relaxation in a fixed cell for the elastic constants, 4 runs (9 atoms, 1,350 k-points): from 21 s (3 steps) to 32 s (4 steps) on 16 vCPUs (AMD EPYC), summing to 1.8 min."]}}